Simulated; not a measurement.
{"formula": "LaY4Al", "space_group": "P4/mmm", "property": "Bader charges", "method": {"name": "r²SCAN, with Bader's analysis of the density", "program": "our DFT code", "known_error": "In our tests on over 100 crystals, our DFT code's and VASP's mean charges of an element differed by 0.01 e in the median, and by about 0.3 e at most, in perchlorates, where our DFT code's match a calculation with all the electrons."}, "notes": ["Sites are numbered by element in the order of the structure's list, and are given only where an element's atoms differ by 0.05 e or more.", "A Bader charge is not an oxidation state: in a salt it's usually smaller, and in an alloy it also counts how the atoms share the space.", "Our own script averages the atoms' charges, and gives any maximum of the density on a bond between two like atoms of a non-metal or metalloid to those atoms.", "Electrons between the atoms, as in an electride, count as an atom's unless the density has a maximum there.", "The remaining notes are on the crystal's structure and ground state.", "r²SCAN can give a metal moments that are too large, or that the real one lacks, and can choose the wrong order."], "structure": {"cell": {"a": 3.635, "c": 14.117}, "sites": [["La", "1a", 0, 0, 0], ["Y", "2g", 0, 0, 0.3709], ["Y", "2h", 0.5, 0.5, 0.1894], ["Al", "1d", 0.5, 0.5, 0.5]], "relaxed_in": "r²SCAN", "starting_structure": "a calculated one from the Alexandria database"}, "values": {"mean_charges_e": {"La": -0.2, "Y": 0.5, "Al": -1.8}, "charges_of_unlike_sites_e": {"Y1": 0.93, "Y2": 0.07}, "mean_basin_volumes_Å3": {"La": 38.7, "Y": 28.3, "Al": 34.6}}, "ground_state": {"method": "r²SCAN", "program": "our DFT code", "energy_above_hull_meV_per_atom": 34, "magnetic_order": "antiferromagnetic"}, "run_times": {"this_property": ["Our DFT code, r²SCAN single point with Bader charges (12 atoms, 256 k-points, spin-polarised): 5.2 min on 16 vCPUs (AMD EPYC)."]}}